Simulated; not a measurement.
{"formula": "AgGaAl4S8", "space_group": "P-42m", "property": "dielectric response", "method": {"name": "r²SCAN perturbation theory, at 0 K", "program": "dft", "known_error": "In our tests against measurements, in r²SCAN, electronic permittivities under 5, in transition metals' compounds, were typically 10% off (4 crystals), and static ones under 20 were 4% off (85, mostly measured at room temperature)."}, "notes": ["The indices and the reflectance, at normal incidence, hold well below the gap and above the vibrations, and the polarisability is by Clausius and Mossotti's relation. A single permittivity is a mean over directions, and the single index and the reflectance follow from the mean electronic permittivity. The principal indices are listed lowest first, and the birefringence is their spread.", "Tensors have x along a and y in the plane of a and b, and a Born tensor is that of the atom at its site's listed position, with a row for each direction of the field. An element's sites are numbered in the structure's order.", "The listed frequencies are harmonic, at Γ and transverse, with each degenerate set given once. Stability away from Γ wasn't calculated.", "The static permittivity is for a cell that keeps its shape, so it leaves out any part from a piezoelectric strain.", "The remaining notes are on the crystal's structure and ground state.", "r²SCAN puts Cu's and Ag's filled d levels too high, so such a compound's gap is typically 0.6 to 1.1 eV too narrow, and can close."], "values": {"static_permittivity": 7.46, "electronic_permittivity": 4.87, "ionic_permittivity": 2.6, "refractive_index": 2.21, "principal_refractive_indices": [2.195, 2.195, 2.23], "birefringence": 0.035, "reflectance_below_the_gap": 0.142, "electronic_polarisability_Å3_per_formula_unit": 40.9, "static_permittivity_tensor": [[7.7, 0, 0], [0, 7.7, 0], [0, 0, 7.0]], "electronic_permittivity_tensor": [[4.82, 0, 0], [0, 4.82, 0], [0, 0, 4.97]], "born_charges_e": [{"site": "Ag", "mean": 0.98, "tensor": [[0.79, 0, 0], [0, 0.79, 0], [0, 0, 1.36]]}, {"site": "Ga", "mean": 2.55, "tensor": [[2.38, 0, 0], [0, 2.38, 0], [0, 0, 2.91]]}, {"site": "Al", "mean": 2.54, "tensor": [[2.83, -0.37, 0], [0.54, 2.69, 0], [0, 0, 2.1]]}, {"site": "S1", "mean": -1.77, "tensor": [[-1.79, 0.39, -0.41], [0.39, -1.79, -0.41], [-0.25, -0.25, -1.73]]}, {"site": "S2", "mean": -1.65, "tensor": [[-1.75, 0.65, 0.22], [0.65, -1.75, 0.22], [-0.03, -0.03, -1.44]]}], "infrared_active_frequencies_cm-1": [50, 86, 95, 128, 143, 167, 188, 216, 228, 288, 346, 356, 364, 381, 461, 469, 475], "permittivity_that_each_adds": [0.01, 0.12, 0.02, 0.03, 0.24, 0.22, 0.12, 0.0, 0.19, 0.0, 0.28, 0.49, 0.07, 0.04, 0.15, 0.35, 0.28], "other_optical_frequencies_cm-1": [124, 159, 174, 210, 286, 331, 346, 352, 434, 438, 516], "highest_polar_longitudinal_frequency_cm-1": 515}, "structure": {"cell": {"a": 5.198, "c": 11.248}, "sites": [["Ag", "1a", 0, 0, 0], ["Ga", "1b", 0.5, 0.5, 0.5], ["Al", "4m", 0, 0.5, 0.2605], ["S", "4n", 0.2408, 0.2408, 0.387], ["S", "4n", 0.2596, 0.2596, 0.8502]], "relaxed_in": "r²SCAN", "starting_structure": "a calculated one, made by putting other elements into a structure from the Materials Project or the Crystallography Open Database and relaxing it with the learned potential PET-OMat"}, "ground_state": {"method": "r²SCAN", "program": "dft", "energy_above_hull_meV_per_atom": 16, "magnetic_order": "none"}, "notes_on_the_results": {"notes": ["Of the 2.60 that the ions add to the mean permittivity, 0.49 comes from the vibration at 356 cm⁻¹ (kinetic energy 51% S and 49% Al), 0.35 from that at 469 cm⁻¹ (57% Al and 43% S) and 0.28 from that at 346 cm⁻¹ (73% S and 26% Ga). The lowest vibration that adds 0.1 or more is at 86 cm⁻¹ (65% Ag and 25% S), and adds 0.12. The polar vibrations' mean frequency, weighted by what each adds and taken over inverse squares, is 213 cm⁻¹. That leaves out those under 86 cm⁻¹, which together add only 0.01.", "The lowest optical vibration's kinetic energy is 65% Ag and 20% S, and the highest one's 67% Al and 33% S."]}, "run_times": {"this_property": ["r²SCAN DFPT Γ-point phonons, permittivity and Born charges with their ground state (14 atoms, 64 k-points, 64-point k-mesh for the field's response in a reduced basis): 5.5 min on 16 vCPUs (AMD EPYC)."]}}